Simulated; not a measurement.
{"formula": "Ba8PdO2", "space_group": "C2/m", "property": "magnetic moments under pressure", "method": {"name": "r²SCAN+rVV10, from cells of slightly less and more volume with the shape and atoms relaxed, at 0 K", "program": "dft", "known_error": "In our tests of r²SCAN on three strongly magnetic metals, the net moment's fall with pressure was within 12% of the measured one in two of them, but three times too small in YFe₂, and in 29 crystals whose d ln m/d ln V was 1 or more, another meta-GGA found no magnetic order in half, and typically differed by a factor of two in the rest."}, "notes": ["Its molecules, chains or layers are only weakly bound to one another, so the modulus, and any slope per GPa, is rough.", "The remaining notes are on the crystal's structure and ground state.", "r²SCAN+rVV10 can give a metal moments that are too large, or that the real one lacks, and can choose the wrong order."], "caution": "The crystal's structure or ground state is in some doubt; see the notes after the results.", "structure": {"cell": {"a": 14.477, "b": 10.159, "c": 7.391, "beta": 92.34}, "sites": [["Ba", "4i", 0.1668, 0, 0.3078], ["Ba", "4i", 0.3575, 0, 0.7336], ["Ba", "8j", 0.1102, 0.1979, 0.7675], ["Pd", "2a", 0, 0, 0], ["O", "4i", 0.1936, 0, 0.6512]], "relaxed_in": "r²SCAN+rVV10", "starting_structure": "a calculated one from the Alexandria database"}, "values": {"log_moment_slope_with_log_volume": -0.28, "hydrostatic_bulk_modulus_GPa": 10.1}, "ground_state": {"method": "r²SCAN+rVV10", "program": "dft", "energy_above_hull_meV_per_atom": 21, "magnetic_order": "ferromagnetic", "kind_of_order_is_decided_in_this_method": false}, "notes_on_the_results": {"notes": ["With 2% less and more volume (steps of 0.02 in ln V), and the shape and atoms relaxed, in the same magnetic order, the pressure changes by +0.21 and −0.20 GPa, which is a bulk modulus of 10.1 GPa. Each 1% of volume changes a by 0.27%, b by 0.44% and c by 0.30%, and the angles too.", "The integral of the spin density's size, which is 0.31 μB per atom, changes by +0.59% when squeezed and by −0.51% when stretched, so d ln m/d ln V is −0.28. The net moment changes by +0.035 and −0.031 μB per formula unit.", "The remaining notes are on the crystal's structure and ground state.", "The magnetic order is undecided, since no order with opposed spins was tried."]}, "run_times": {"this_property": ["r²SCAN+rVV10 relaxation in a fixed cell, 9 runs (11 atoms, 192 k-points, spin-polarised): from 1.9 min (3 steps) to 4.3 min (5 steps) on 16 vCPUs (AMD EPYC), summing to 23 min."]}}